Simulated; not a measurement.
{"formula": "Nb2Fe", "space_group": "I4/mcm", "property": "magnetic moments under pressure", "method": {"name": "r²SCAN, from cells of slightly less and more volume with the shape and atoms relaxed, at 0 K", "program": "dft", "known_error": "In our tests of r²SCAN on three strongly magnetic metals, the net moment's fall with pressure was within 12% of the measured one in two of them, but three times too small in YFe₂, and in 29 crystals whose d ln m/d ln V was 1 or more, another meta-GGA found no magnetic order in half, and typically differed by a factor of two in the rest."}, "notes": ["The remaining notes are on the crystal's structure and ground state.", "r²SCAN puts the magnetic metals Cr, Fe and Co too low in energy beside many of their compounds, so one that has been made can seem unstable, most of all where that element is among its competing phases.", "r²SCAN can give a metal moments that are too large, or that the real one lacks, and can choose the wrong order."], "values": {"log_moment_slope_with_log_volume": 2.21, "hydrostatic_bulk_modulus_GPa": 177}, "structure": {"cell": {"a": 6.201, "c": 4.967}, "sites": [["Nb", "8h", 0.1596, 0.6596, 0], ["Fe", "4a", 0, 0, 0.25]], "relaxed_in": "r²SCAN", "starting_structure": "a calculated one from the Alexandria database"}, "ground_state": {"method": "r²SCAN", "program": "dft", "energy_above_hull_meV_per_atom": 77, "magnetic_order": "antiferromagnetic"}, "notes_on_the_results": {"notes": ["With 2% less and more volume (steps of 0.02 in ln V), and the shape and atoms relaxed, in the same magnetic order, the pressure changes by +3.68 and −3.39 GPa, which is a bulk modulus of 177 GPa. Each 1% of volume changes a by 0.36% and c by 0.27%.", "The integral of the spin density's size, which is 0.86 μB per atom, changes by −4.44% when squeezed and by +4.38% when stretched, so d ln m/d ln V is 2.21."]}, "run_times": {"this_property": ["r²SCAN relaxation in a fixed cell, 5 runs (12 atoms, 448 k-points, spin-polarised): from 16 s (1 step) to 26 s (3 steps) on 16 vCPUs (AMD EPYC), summing to 1.8 min."]}}